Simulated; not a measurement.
{"formula": "Pr3Ga3Ge2O10S3", "space_group": "P-62c", "property": "relaxed structure and ground state", "method": {"name": "HSEsol", "program": "our DFT code", "in_general": "The crystal is relaxed with density functional theory in our DFT code, a plane-wave PAW code, using HSEsol, a hybrid of PBEsol with a quarter of exact exchange at short range, with spin. DFT starts from a learned potential's guess (PET-MAD or PET-OMat) where that lies near the starting structure, and from the starting structure too where the guess goes far. A few collinear magnetic orders are tried wherever a moment survives, and the relaxation keeps the starting symmetry unless such an order lowers it. All this is at 0 K, for perfectly ordered crystals, without zero-point energy, spin–orbit coupling, a Hubbard U or long-range dispersion forces. Here r²SCAN relaxes each crystal first and searches its magnetic orders. HSEsol then relaxes it again on a coarser k-mesh, and its energy is corrected to the usual mesh by the change that r²SCAN shows between the two. In HSE06, where we tested it, that leaves an error of about 2 meV per atom in an insulator, and up to 20 in a metal. Where both functionals give a crystal no moments and a gap of over 0.15 eV, and r²SCAN shows that the coarser mesh displaces its structure, that is corrected in the same way.", "caveats": ["Holding 4f in the core can leave false steps in formation energy against La and Lu, which keep it in the valence. We haven't measured them in HSEsol. A frozen 4f shell overstates the lanthanides' contraction. In our r²SCAN tests against measured cells, insulators' volumes were typically 2% too large with Pr or Nd and 1 to 2% too small with Dy to Tm, against 0.5% too large with Y, La or Lu.", "Pr's filled 4f level can really lie above the anions' bands, and narrow the gap greatly. Pr₂O₃'s measured optical gap is 3.9 eV (quoted by Boust et al., arXiv:2110.00400), while in our test HSE06 gave 5.3 with that shell frozen.", "HSEsol keeps HSE06's screening length, which HSE06's authors chose partly by its agreement with 13 solids' measured band gaps, and this crystal may have been among them.", "The starting structure is from Yan et al., Dalton Transactions, 2025, doi:10.1039/d5dt01100k, with one misprinted coordinate corrected.", "Our PAW files hold the 4f electrons of Pr in the core, as those of a trivalent ion, so its 4f moments and levels are left out unless a method treats that shell by name."]}, "notes": ["Pr is calculated as trivalent, with its 4f electrons held in the core, so their moment and levels are left out. Its PAW file is pslibrary's, regenerated by Quantum ESPRESSO 7.5's atomic code with an added f projector that was set by agreement with VASP."], "structure": {"cell": {"a": 10.008, "c": 7.354}, "sites": [["Pr", "6h", 0.0303, 0.3846, 0.25], ["Ga", "6g", 0.8096, 0, 0], ["Ge", "4f", "1/3", "2/3", 0.0079], ["O", "2c", "1/3", "2/3", 0.25], ["O", "6g", 0.177, 0, 0], ["O", "12i", 0.1598, 0.5035, 0.5362], ["S", "6h", 0.0194, 0.6915, 0.25]], "relaxed_in": "HSEsol", "starting_structure": "a measured one, from a paper's table", "before_relaxation": {"space_group": "P-62c", "cell": {"a": 10.092, "c": 7.425}, "sites": [["Pr", "6h", 0.0239, 0.3814, 0.25], ["Ga", "6g", 0.8094, 0, 0], ["Ge", "4f", "1/3", "2/3", 0.0114], ["O", "2c", "1/3", "2/3", 0.25], ["O", "6g", 0.1764, 0, 0], ["O", "12i", 0.16, 0.5033, 0.5342], ["S", "6h", 0.0163, 0.6903, 0.25]]}}, "values": {"volume_Å3_per_atom": 15.19, "density_g_per_cm3": 5.38, "formation_energy_eV_per_atom": -2.296, "band_gap_eV": 4.58, "magnetic_order_without_4f_moments": "none"}, "notes_on_the_results": {"notes": ["Relaxed Pr₃Ga₃Ge₂O₁₀S₃: space group P-62c, 42 atoms in the primitive cell, 15.19 Å³ per atom, 5.38 g/cm³", "Neighbours: Pr has 7 O at 2.34 to 2.93 Å and 2 S at 3.11 and 3.13 Å [1 more S at 3.83 Å]. Ga has 2 O at 1.84 Å (113° apart) and 2 S at 2.25 Å [GaO₂S₂ tetrahedron, angles 105 to 113°]. Ge has 4 O (3 at 1.72 and 1 at 1.78 Å) [GeO₄, with angles of 101 and 117°]. O1 has 2 Ge at 1.78 Å (180° apart) and 3 Pr at 2.93 Å. O2 has 2 Ga at 1.84 Å (127° apart) and 2 Pr at 2.68 Å. O3 has 1 Ge at 1.72 Å and 2 Pr at 2.34 and 2.45 Å. S has 2 Ga at 2.25 Å (110° apart) and 2 Pr at 3.11 and 3.13 Å. The shortest Ga–Ga distance is 3.30 Å, Pr–Ge 3.43 Å, Ge–Ge 3.56 Å, Pr–Ga 3.58 Å and Pr–Pr 3.71 Å.", "Formation energy: −2.296 eV per atom, from double hcp Pr (space group P6_3/mmc), α-Ga (space group Cmce), Ge (space group Fd-3m), O₂ molecules and orthorhombic S₈ (space group Fddd).", "Holding 4f in the core can leave false steps in formation energy against La and Lu, which keep it in the valence. We haven't measured them in HSEsol. A frozen 4f shell overstates the lanthanides' contraction. In our r²SCAN tests against measured cells, insulators' volumes were typically 2% too large with Pr or Nd and 1 to 2% too small with Dy to Tm, against 0.5% too large with Y, La or Lu. Pr's filled 4f level can really lie above the anions' bands, and narrow the gap greatly. Pr₂O₃'s measured optical gap is 3.9 eV (quoted by Boust et al., arXiv:2110.00400), while in our test HSE06 gave 5.3 with that shell frozen.", "Magnetism: no moments. Pr's 4f moment is left out, since its 4f electrons are held in the core.", "r²SCAN had relaxed the crystal to 15.60 Å³ per atom.", "Band gap (HSEsol): 4.58 eV. Whether it is direct is left open, since the calculated cell is nearly 2 copies of a smaller one, whose bands it folds together. On this structure r²SCAN's gap is 3.86 eV."]}, "run_times": {"this_calculation": ["The learned potential PET-OMat, first guess at the structure, which DFT may not use (42 atoms): 14 s on 4 vCPUs (AMD EPYC).", "Our DFT code, r²SCAN single point, 3 runs (42 atoms): from 19 s (80 k-points) to 28 s (3×3×3 k-mesh, spin-polarised) on 16 vCPUs (Intel Xeon), summing to 67 s.", "Our DFT code, r²SCAN single point (42 atoms, 12 k-points): 12 s on 4 vCPUs (AMD EPYC).", "Our DFT code, r²SCAN relaxation (42 atoms, 3×3×3 k-mesh, 6 steps): 22 s on 16 vCPUs (AMD EPYC).", "Our DFT code, HSEsol relaxation (42 atoms, 12 k-points, 8 steps): 15 min on 16 vCPUs (AMD EPYC).", "Our DFT code, r²SCAN single point with band energies, 2 runs (42 atoms, 3×3×3 k-mesh): 15 s (bands at 12 k-points) and 25 s (bands at 24 k-points) on 16 vCPUs.", "Our DFT code, HSEsol single point with band energies (42 atoms, 12 k-points, bands at 2 k-points): 2.8 min on 16 vCPUs (AMD EPYC).", "Together these used 5.3 vCPU-hours."]}}